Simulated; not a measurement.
{"formula": "Cs3Sn2Br9", "space_group": "P-3m1", "property": "phonon spectrum", "method": {"name": "harmonic phonons by finite displacements in r²SCAN+rVV10", "program": "Our DFT code for the forces and phonopy 4.13 for the interpolation, with our own scripts for the force constants and sums", "known_error": "In our tests of r²SCAN, 11 of 136 crystals with a measured structure had an imaginary mode, and in 7 crystals whose lowest mode was at 20i to 73i cm⁻¹, VASP's lay within 9 cm⁻¹ of it."}, "notes": ["The force constants are from frozen waves at 4 distinct wavevectors, on a superlattice that is at least 15 Å across.", "The electrons are smeared by 0.15 eV, which weakens any anomaly that comes from the Fermi surface.", "The zone's boundary is listed only where a wave doubles the cell.", "The dispersion's lines are in the reciprocal axes of the conventional cell, and run from Γ up to the wave that doubles the primitive cell. A point with * is interpolated, which is least sure for the lowest branches, and can make a real mode imaginary.", "A negative frequency is an imaginary one.", "The values leave out spin–orbit coupling."], "caution": "Some of these results are doubtful; see the notes after them.", "values": {"has_imaginary_modes": null, "highest_frequency_cm-1": 208, "optical_frequencies_at_gamma_cm-1": null, "frequencies_at_zone_boundary_cm-1": null, "dispersion_cm-1": null, "density_of_states": null, "mean_frequency_cm-1": null, "zero_point_energy_meV_per_atom": null, "vibrational_entropy_J_per_K_mol_atoms": null, "isochoric_heat_capacity_J_per_K_mol_atoms": null}, "structure": {"cell": {"a": 7.744, "c": 9.526}, "sites": [["Cs", "1a", 0, 0, 0], ["Cs", "2d", "1/3", "2/3", 0.3388], ["Sn", "2d", "1/3", "2/3", 0.8157], ["Br", "3e", 0.5, 0, 0], ["Br", "6i", 0.1677, 0.8323, 0.6659]], "relaxed_in": "r²SCAN+rVV10", "starting_structure": "a calculated one from the Alexandria database"}, "ground_state": {"method": "r²SCAN+rVV10", "program": "our DFT code", "energy_above_hull_meV_per_atom": 12, "magnetic_order": "none"}, "notes_on_the_results": {"notes": ["The imaginary modes weren't calculated again with more k-points, although too few can make one where the bands are steep.", "It isn't settled whether any mode is imaginary. The lowest calculated mode is 102i cm⁻¹ at Γ. It has 90% of its kinetic energy on Br. Br moves furthest.", "This metal's bands cross so steeply that the k-mesh of its ground state shows a gap. In our test on such a metal, KMo₃Se₃, a strongly imaginary mode vanished with three times the k-points along its chains, so only the highest frequency counts as a value.", "The sums over the modes don't count as values, since they need every mode to be real, which is in doubt. With every imaginary mode, which is 0.7% of all, taken as a real one of the same size, the sums over the zone give a mean frequency of 84 cm⁻¹, a zero-point energy of 15.5 meV per atom, and at 298 K an entropy of 51.8 and a heat capacity of 24.5 J/(K·mol of atoms). The lowest gap in the spectrum runs from 139 to 171 cm⁻¹.", "It's calculated as a metal, without LO–TO splitting, so if the real crystal has a gap, the top of each band of modes may be too low.", "The remaining notes are on the crystal's structure and ground state.", "The ground state's bands, in r²SCAN+rVV10, touch or overlap only slightly, and that functional can close a real gap."]}, "run_times": {"this_property": ["Our DFT code, r²SCAN+rVV10 single point, 48 runs: from 6 s (14 atoms, 144 k-points) to 2.1 min (28 atoms, 72 k-points) on 16 vCPUs, summing to 29 min.", "phonopy, phonon spectrum and thermal properties from given force constants (14 atoms): 3 s on 4 vCPUs (AMD EPYC).", "phonopy, phonon density of states from given force constants (14 atoms): 2 s on 4 vCPUs (AMD EPYC).", "phonopy, phonon dispersion from given force constants (14 atoms): 2 s on 4 vCPUs (AMD EPYC).", "Together these used 7.8 vCPU-hours."]}}